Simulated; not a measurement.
{"formula": "Ca12P5N2", "space_group": "C2/m", "property": "plasma frequency and Fermi velocity", "method": {"name": "r²SCAN+rVV10", "program": "The DFT code and BoltzTraP2 26.3.1", "known_error": "In our tests on 28 metals, its plasma frequencies missed the measured ones by 13% in the median and were mostly too high, most of all in the magnets Fe and FeSn, at 1.7 and 2.6 times the measured."}, "notes": ["BoltzTraP2 interpolated the bands from 390 irreducible k-points. The sums over the Fermi surface are at 300 K, without spin–orbit coupling. The plasma frequency is Drude's, unscreened. All electrons are taken to have one mean free path λ, which isn't calculated. Correlations that make electrons heavier are left out.", "These are the figures of the magnetic order that is given, and can change much with that order."], "caution": "Some of these results are doubtful; see the notes after them.", "structure": {"cell": {"a": 15.703, "b": 7.248, "c": 8.947, "beta": 106.5}, "sites": [["Ca", "4i", 0.0043, 0, 0.3226], ["Ca", "4i", 0.499, 0, 0.315], ["Ca", "8j", 0.1511, 0.2491, 0.0729], ["Ca", "8j", 0.1629, 0.2583, 0.5836], ["P", "2a", 0, 0, 0], ["P", "4i", 0.3089, 0, 0.1511], ["P", "4i", 0.3142, 0, 0.6623], ["N", "4h", 0, 0.2464, 0.5]], "relaxed_in": "r²SCAN+rVV10", "starting_structure": "a calculated one from the Alexandria database"}, "values": {"plasma_frequency_eV": 1.03, "rms_fermi_velocity_1e5_m_per_s": 1.95, "resistivity_times_mean_free_path_1e-16_ohm_m2": 101, "lowest_plasma_frequency_eV": 0.79, "highest_plasma_frequency_eV": 1.23, "resistivity_times_mean_free_path_along_best_axis_1e-16_ohm_m2": 70.7, "resistivity_times_mean_free_path_along_worst_axis_1e-16_ohm_m2": 167, "spin_polarisation_of_current_percent": 56}, "ground_state": {"method": "r²SCAN+rVV10", "program": "dft", "energy_above_hull_meV_per_atom": 79, "magnetic_order": "ferromagnetic", "kind_of_order_is_decided_in_this_method": false}, "notes_on_the_results": {"notes": ["The plasma frequency is 1.23 eV along b, 1.02 at 18° from the normal to the ab plane and 0.79 at 18° from a, with a root mean square of 1.03.", "The resistivity times λ is 70.7 × 10⁻¹⁶ Ω m² along b, 104 at 18° from the normal to the ab plane and 167 at 18° from a, with a harmonic mean of 101.", "The mean plasma frequency is 0.91 eV for the majority spin and 0.48 eV for the minority spin, which add in squares. In these sums the two spins have 0.26 and 0.01 states per eV and atom, with root-mean-square velocities of 1.76 and 4.05 × 10⁵ m/s. With one relaxation time, the current's spin polarisation is 56%, in favour of the majority spin.", "In this method it has few carriers, whose number rests on a slight overlap of the bands, so these figures are only rough.", "The remaining notes are on the crystal's structure and ground state.", "The magnetic order is undecided, since the lowest states are too close to rank with confidence. DFT often gives a metal weak moments that the real one lacks, so this one's may not be real."]}, "run_times": {"this_property": ["r²SCAN+rVV10 single point with band energies, 5 runs (19 atoms, 245 k-points, spin-polarised): from 61 s (bands at 53 k-points) to 1.8 min (bands at 320 k-points) on 16 vCPUs (AMD EPYC), summing to 7.1 min.", "BoltzTraP2, band interpolation and Boltzmann transport, 3 runs (19 atoms, 8 bands): from 2 s (53 irreducible k-points) to 3 s (390 irreducible k-points) on 4 vCPUs (AMD EPYC), summing to 8 s.", "Together these used 1.9 vCPU-hours."]}}